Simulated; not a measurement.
{"formula": "ThCoSn", "space_group": "P-62m", "property": "plasma frequency and Fermi velocity", "method": {"name": "r²SCAN", "program": "The DFT code and BoltzTraP2 26.3.1", "known_error": "In our tests on 28 metals, its plasma frequencies missed the measured ones by 13% in the median and were mostly too high, most of all in the magnets Fe and FeSn, at 1.7 and 2.6 times the measured."}, "notes": ["BoltzTraP2 interpolated the bands from 108 irreducible k-points. The sums over the Fermi surface are at 300 K, without spin–orbit coupling. The plasma frequency is Drude's, unscreened. All electrons are taken to have one mean free path λ, which isn't calculated. Correlations that make electrons heavier are left out."], "structure": {"cell": {"a": 7.339, "c": 4.053}, "sites": [["Th", "3f", 0.4142, 0, 0], ["Co", "1a", 0, 0, 0], ["Co", "2d", "1/3", "2/3", 0.5], ["Sn", "3g", 0.7523, 0, 0.5]], "relaxed_in": "r²SCAN", "starting_structure": "a calculated one from the Materials Project"}, "values": {"plasma_frequency_eV": 2.08, "rms_fermi_velocity_1e5_m_per_s": 3.63, "resistivity_times_mean_free_path_1e-16_ohm_m2": 44.6, "lowest_plasma_frequency_eV": 1.57, "highest_plasma_frequency_eV": 2.84, "resistivity_times_mean_free_path_along_best_axis_1e-16_ohm_m2": 23.7, "resistivity_times_mean_free_path_along_worst_axis_1e-16_ohm_m2": 79.6}, "ground_state": {"method": "r²SCAN", "program": "dft", "energy_above_hull_meV_per_atom": 0, "magnetic_order": "none"}, "notes_on_the_results": {"notes": ["The plasma frequency is 1.57 eV in the ab plane and 2.84 along c, with a root mean square of 2.08. On their own k-mesh, these sums have 0.26 states per eV and atom at the Fermi level.", "The resistivity times λ is 79.6 × 10⁻¹⁶ Ω m² in the ab plane and 23.7 along c, with a harmonic mean of 44.6."]}, "run_times": {"this_property": ["r²SCAN single point with band energies, 2 runs (9 atoms, 270 k-points): 31 s (bands at 56 k-points) and 41 s (bands at 108 k-points) on 4 vCPUs (AMD EPYC).", "r²SCAN single point with band energies (9 atoms, 270 k-points, bands at 320 k-points): 28 s on 16 vCPUs (AMD EPYC).", "BoltzTraP2, band interpolation and Boltzmann transport, 2 runs (9 atoms): 3 s (5 bands, 56 irreducible k-points) and 3 s (6 bands, 108 irreducible k-points) on 4 vCPUs (AMD EPYC).", "Together these used 13 vCPU-minutes."]}}